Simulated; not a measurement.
{"material": "amorphous HfO₂ on monolayer WSe₂", "family": "amorphous insulators on monolayer channels", "design": {"channel": "WSe2", "host": "Hf", "guest": "Hf", "share": 0.4, "nitrogen": 0}, "what": "one periodic stack of amorphous HfO₂ and monolayer WSe₂, with two interfaces", "formula": "Hf39W12H8O82Se24", "method": "A stack is periodic, with one perfect trigonal prismatic sheet of 12 formula units between the two faces of a film of the insulator. The film was melted and quenched alone by the learned potential PET-MAD, with every mass set to 25 u, and four hydrogens on each face, which extra anions balance (two H₂O in an oxide). Restraints kept it within 21 Å, the anions apart, and each hydrogen on an anion near its face. That potential, with D3's dispersion, laid the sheet on the film and set the stack's height. Then r²SCAN+rVV10 relaxed its atoms for up to about eight steps at Γ, and r²SCAN at one other k-point lined up the sheet and the film's middle by the potentials at their atoms. The insulator's edges are medians over 6 cells of the glass alone, which PET-MAD quenched and r²SCAN relaxed. They are from PBE0 with 1/ε∞ of exact exchange, in one snapshot of PET-MAD's zero-point and 300 K vibrations. The sheet is cut from the 2H crystal, as r²SCAN+rVV10 relaxes that. Its edges are the free sheet's in HSE06, each moved as spin–orbit coupling moves r²SCAN's. The code is our DFT code, but for the crystal, the spin–orbit shifts and the glass's ε∞, which are VASP's.", "check_against_measurements": {"summary": "This method failed its check, against 20 barriers for holes by photoemission on MoS₂ and WS₂ of one or more layers. A change of insulator was 1.31 eV off (root mean square), where 0.5 was allowed and predicting no change gives 1.28. The values were 1.0 eV off, and the worst, one each of TiO₂ and ZnO, 2.5 eV. Three changes of channel on silica were 0.95 eV off, against 0.57. Six conduction edges by internal photoemission were from 0.4 eV too low to 1.4 eV too high. These figures are from before hydrogen was tethered to the anions in the melt. The channel's gap, which the barrier for electrons subtracts, is unchecked, as are the density, the permittivity and the bonds.", "properties": {}}, "caveats": ["The barriers rest on the dipoles of the film's faces, which the potential and the assumed amount of hydrogen set, and the standard errors leave that out. The potential feels no long-range field, and nothing keeps a film unpolarised. So a stack's barriers are for the film's middle, between faces whose own can differ by 2 eV. An insulator that is grown on a sheet may meet it quite differently, and its screening of the sheet's gap isn't included.", "A stack has a gap if r²SCAN gives it over 0.3 eV at its one k-point. The others are averaged in, and the mean is unsound if they are the majority.", "By our own rule, a cell is partly crystallised if its cations' strongest Bragg peak is over half a perfect crystal's. Glassy ones have 0.15 to 0.4 of it, and some lie between.", "The hybrid's gaps of these glasses can miss those of real films by about 2 eV either way. Silica's is 9.9 eV against a measured 8.9 (Afanas'ev and Stesmans, 2000).", "The quick quench leaves defects in some films, such as molecules of water, or silicon with under four anions."], "this_stack": {"electron_barrier_ev": 1.598, "hole_barrier_ev": 2.872, "r2scan_gap_at_one_k_point_ev": 2.269}, "mean_of_all_stacks": {"electron_barrier_ev": 1.555, "hole_barrier_ev": 2.914, "percent_with_a_gap": 100.0}, "partly_crystallised": false, "strongest_bragg_peak_of_the_cations": 0.424, "closest_pair_across_without_hydrogen": {"atoms": "Se–O", "angstrom": 2.98}, "hydrogens_on_no_anion": 0, "quench_ps": 14.4, "structure_from_learned_potential": {"lattice_angstrom": [[11.424, 0.0, 0.0], [-5.712, 9.894, 0.0], [0.0, 0.0, 22.194]], "sites_fractional": [["W", 0.1422, 0.6375, 0.0775], ["Se", 0.808, 0.3038, 0.0036], ["Se", 0.8081, 0.304, 0.1528], ["W", 0.3075, 0.9701, 0.0767], ["Se", 0.9751, 0.6376, 0.0028], ["Se", 0.9743, 0.638, 0.1517], ["W", 0.142, 0.1376, 0.0777], ["Se", 0.8079, 0.8045, 0.003], ["Se", 0.8091, 0.8043, 0.1533], ["W", 0.3085, 0.4705, 0.0779], ["Se", 0.9743, 0.1368, 0.0034], ["Se", 0.9756, 0.1383, 0.1527], ["W", 0.4742, 0.8027, 0.0791], ["Se", 0.1422, 0.4707, 0.0027], ["Se", 0.1419, 0.4711, 0.1525], ["W", 0.4747, 0.3037, 0.0772], ["Se", 0.1413, 0.9713, 0.0022], ["Se", 0.1421, 0.9712, 0.1523], ["W", 0.6426, 0.6373, 0.0785], ["Se", 0.3082, 0.3041, 0.0026], ["Se", 0.3085, 0.3037, 0.1527], ["W", 0.808, 0.9701, 0.0788], ["Se", 0.4765, 0.6374, 0.0041], ["Se", 0.4748, 0.636, 0.1535], ["W", 0.6408, 0.1366, 0.0782], ["Se", 0.3091, 0.803, 0.0027], ["Se", 0.3076, 0.805, 0.1521], ["W", 0.8075, 0.4704, 0.0777], ["Se", 0.476, 0.1371, 0.0022], ["Se", 0.4727, 0.1357, 0.1516], ["W", 0.9751, 0.8052, 0.0775], ["Se", 0.6421, 0.4712, 0.0027], ["Se", 0.6405, 0.4689, 0.1525], ["W", 0.9754, 0.3046, 0.0778], ["Se", 0.6395, 0.9678, 0.0051], ["Se", 0.6413, 0.9707, 0.154], ["O", 0.4908, 0.2936, 0.6262], ["O", 0.0694, 0.6825, 0.3886], ["O", 0.8658, 0.4009, 0.3296], ["Hf", 0.684, 0.381, 0.3275], ["O", 0.7296, 0.028, 0.5015], ["O", 0.9573, 0.2935, 0.6716], ["Hf", 0.9746, 0.4747, 0.402], ["Hf", 0.3443, 0.5857, 0.446], ["Hf", 0.8374, 0.0024, 0.5784], ["O", 0.5321, 0.9599, 0.6073], ["O", 0.554, 0.4439, 0.353], ["Hf", 0.4346, 0.5562, 0.7964], ["O", 0.5451, 0.6719, 0.3099], ["O", 0.3833, 0.1883, 0.5016], ["O", 0.1086, 0.9592, 0.4449], ["Hf", 0.1218, 0.6102, 0.5478], ["O", 0.9341, 0.9453, 0.7554], ["Hf", 0.0467, 0.8521, 0.767], ["Hf", 0.416, 0.0844, 0.3366], ["Hf", 0.2698, 0.8249, 0.6604], ["O", 0.4356, 0.6208, 0.5335], ["O", 0.8296, 0.6568, 0.5316], ["O", 0.7607, 0.5813, 0.2911], ["O", 0.7872, 0.7996, 0.4585], ["Hf", 0.1075, 0.3219, 0.6112], ["O", 0.1886, 0.0173, 0.8036], ["O", 0.4429, 0.4079, 0.7441], ["O", 0.1939, 0.2067, 0.5592], ["O", 0.325, 0.3777, 0.8453], ["O", 0.768, 0.0241, 0.655], ["Hf", 0.6511, 0.1436, 0.4603], ["O", 0.4068, 0.0096, 0.6956], ["O", 0.567, 0.2326, 0.4008], ["O", 0.7696, 0.1035, 0.8951], ["O", 0.9252, 0.4331, 0.579], ["O", 0.9653, 0.1911, 0.5425], ["O", 0.6716, 0.0412, 0.3891], ["Hf", 0.5342, 0.8356, 0.3527], ["Hf", 0.1037, 0.2752, 0.4754], ["O", 0.3385, 0.9435, 0.4077], ["O", 0.5386, 0.6413, 0.7095], ["O", 0.4404, 0.9198, 0.3075], ["Hf", 0.5064, 0.1237, 0.599], ["O", 0.7122, 0.9424, 0.7563], ["O", 0.3132, 0.4047, 0.6272], ["Hf", 0.453, 0.336, 0.4257], ["Hf", 0.8733, 0.5249, 0.7958], ["Hf", 0.6344, 0.6499, 0.5151], ["O", 0.9302, 0.8167, 0.3648], ["O", 0.7903, 0.5656, 0.4151], ["O", 0.1545, 0.442, 0.5352], ["O", 0.6557, 0.2459, 0.5416], ["Hf", 0.9151, 0.7211, 0.6167], ["O", 0.5751, 0.0629, 0.7833], ["O", 0.3186, 0.7253, 0.5937], ["O", 0.6591, 0.1866, 0.6641], ["O", 0.0775, 0.6873, 0.6219], ["O", 0.188, 0.5078, 0.661], ["O", 0.4318, 0.1979, 0.8084], ["O", 0.1115, 0.2575, 0.7571], ["O", 0.9929, 0.1157, 0.419], ["O", 0.0486, 0.5069, 0.8213], ["O", 0.8195, 0.3267, 0.4531], ["O", 0.9737, 0.5641, 0.4835], ["O", 0.1204, 0.7959, 0.5153], ["O", 0.8742, 0.2381, 0.7754], ["Hf", 0.4058, 0.3475, 0.5627], ["O", 0.2747, 0.5733, 0.7681], ["O", 0.3107, 0.3764, 0.463], ["O", 0.2512, 0.1479, 0.6931], ["O", 0.5528, 0.5477, 0.6005], ["O", 0.8559, 0.6952, 0.7882], ["O", 0.2895, 0.991, 0.5917], ["O", 0.1218, 0.4282, 0.4185], ["O", 0.311, 0.1743, 0.3736], ["O", 0.0166, 0.1168, 0.6464], ["Hf", 0.3959, 0.6095, 0.6384], ["O", 0.657, 0.8176, 0.5645], ["O", 0.0572, 0.7258, 0.8447], ["Hf", 0.229, 0.6917, 0.8256], ["Hf", 0.4878, 0.8354, 0.5316], ["Hf", 0.9141, 0.1058, 0.7253], ["O", 0.0732, 0.8713, 0.6761], ["Hf", 0.7846, 0.4474, 0.5229], ["Hf", 0.6022, 0.484, 0.6791], ["Hf", 0.7291, 0.1957, 0.8317], ["O", 0.3609, 0.6403, 0.8696], ["O", 0.5386, 0.5893, 0.4316], ["Hf", 0.7983, 0.9732, 0.4253], ["Hf", 0.2756, 0.9768, 0.4875], ["O", 0.0444, 0.0879, 0.2927], ["Hf", 0.7323, 0.7753, 0.7545], ["O", 0.2018, 0.7918, 0.7499], ["O", 0.7264, 0.8613, 0.3512], ["O", 0.1542, 0.6579, 0.2697], ["O", 0.7194, 0.433, 0.7304], ["O", 0.2811, 0.6998, 0.485], ["Hf", 0.3748, 0.0129, 0.7892], ["Hf", 0.2356, 0.7777, 0.3378], ["O", 0.5277, 0.8051, 0.4434], ["Hf", 0.0826, 0.4232, 0.7443], ["Hf", 0.9631, 0.7448, 0.4504], ["Hf", 0.0978, 0.0044, 0.3554], ["Hf", 0.2861, 0.2279, 0.7745], ["Hf", 0.5871, 0.9809, 0.6989], ["O", 0.7634, 0.3772, 0.8515], ["O", 0.7752, 0.6936, 0.678], ["Hf", 0.1475, 0.049, 0.6242], ["O", 0.5555, 0.2245, 0.2818], ["O", 0.4234, 0.7882, 0.6948], ["O", 0.9491, 0.9049, 0.5828], ["O", 0.3461, 0.8803, 0.853], ["O", 0.6166, 0.6827, 0.8243], ["Hf", 0.8231, 0.3735, 0.6605], ["Hf", 0.7047, 0.6652, 0.3657], ["O", 0.5798, 0.4359, 0.504], ["O", 0.2153, 0.9474, 0.309], ["O", 0.3364, 0.6773, 0.3652], ["O", 0.4731, 0.0069, 0.5076], ["O", 0.7611, 0.4944, 0.6169], ["O", 0.9632, 0.5069, 0.7191], ["H", 0.8567, 0.6322, 0.2837], ["H", 0.4644, 0.5889, 0.2999], ["H", 0.9978, 0.138, 0.292], ["H", 0.093, 0.6457, 0.2374], ["H", 0.4222, 0.6967, 0.9006], ["H", 0.0371, 0.7449, 0.8846], ["H", 0.7501, 0.0118, 0.8911], ["H", 0.2745, 0.376, 0.8802]]}, "structure_after_r2scan": {"lattice_angstrom": [[11.424, 0.0, 0.0], [-5.712, 9.894, 0.0], [0.0, 0.0, 22.194]], "sites_fractional": [["W", 0.0966, 0.5778, 0.0761], ["Se", 0.7625, 0.2465, 0.002], ["Se", 0.7623, 0.2436, 0.1519], ["W", 0.263, 0.9114, 0.0752], ["Se", 0.9287, 0.5774, 0.0014], ["Se", 0.9302, 0.5784, 0.1516], ["W", 0.0961, 0.0775, 0.0766], ["Se", 0.7628, 0.744, 0.001], ["Se", 0.7635, 0.7455, 0.152], ["W", 0.2626, 0.4103, 0.0767], ["Se", 0.9304, 0.078, 0.0012], ["Se", 0.9291, 0.0777, 0.1516], ["W", 0.4295, 0.7438, 0.0758], ["Se", 0.0964, 0.4108, 0.0009], ["Se", 0.096, 0.411, 0.1517], ["W", 0.4299, 0.2445, 0.0765], ["Se", 0.0953, 0.911, 0.0006], ["Se", 0.0972, 0.9111, 0.1516], ["W", 0.597, 0.5777, 0.0769], ["Se", 0.2629, 0.244, 0.0013], ["Se", 0.2629, 0.2438, 0.1521], ["W", 0.7629, 0.9111, 0.0762], ["Se", 0.4303, 0.5758, 0.0017], ["Se", 0.4293, 0.5778, 0.1518], ["W", 0.5956, 0.0775, 0.0761], ["Se", 0.262, 0.7434, 0.0001], ["Se", 0.2645, 0.7461, 0.1503], ["W", 0.762, 0.4114, 0.0771], ["Se", 0.4303, 0.079, 0.0003], ["Se", 0.4284, 0.0763, 0.1512], ["W", 0.9297, 0.745, 0.0765], ["Se", 0.5965, 0.4113, 0.0011], ["Se", 0.5954, 0.411, 0.1524], ["W", 0.9293, 0.2444, 0.0762], ["Se", 0.5957, 0.9103, 0.001], ["Se", 0.5957, 0.9105, 0.1514], ["O", 0.5039, 0.3125, 0.626], ["O", 0.0815, 0.7025, 0.3911], ["O", 0.8754, 0.4204, 0.3303], ["Hf", 0.6894, 0.3894, 0.3252], ["O", 0.7438, 0.0482, 0.5014], ["O", 0.9713, 0.3114, 0.6736], ["Hf", 0.9864, 0.4941, 0.4026], ["Hf", 0.3582, 0.6046, 0.4464], ["Hf", 0.8512, 0.0189, 0.5776], ["O", 0.5437, 0.9788, 0.6072], ["O", 0.5675, 0.4581, 0.3552], ["Hf", 0.4507, 0.5767, 0.7971], ["O", 0.555, 0.688, 0.3085], ["O", 0.3968, 0.2047, 0.5018], ["O", 0.1236, 0.9779, 0.445], ["Hf", 0.1337, 0.6255, 0.5482], ["O", 0.9497, 0.9618, 0.7545], ["Hf", 0.0631, 0.8696, 0.7678], ["Hf", 0.4234, 0.0936, 0.335], ["Hf", 0.2829, 0.8428, 0.6608], ["O", 0.4498, 0.6382, 0.533], ["O", 0.8422, 0.6741, 0.5338], ["O", 0.7686, 0.5916, 0.2899], ["O", 0.811, 0.8354, 0.4678], ["Hf", 0.1218, 0.3403, 0.6124], ["O", 0.2036, 0.0369, 0.8027], ["O", 0.4576, 0.4264, 0.7445], ["O", 0.2095, 0.2271, 0.5594], ["O", 0.338, 0.3973, 0.8456], ["O", 0.7832, 0.0444, 0.6538], ["Hf", 0.6639, 0.1601, 0.4603], ["O", 0.42, 0.0281, 0.6951], ["O", 0.5762, 0.2428, 0.3987], ["O", 0.7599, 0.0904, 0.8941], ["O", 0.9381, 0.4482, 0.5795], ["O", 0.9799, 0.2078, 0.5425], ["O", 0.6831, 0.0576, 0.3887], ["Hf", 0.5445, 0.8511, 0.3534], ["Hf", 0.1188, 0.2925, 0.4761], ["O", 0.3484, 0.9552, 0.4072], ["O", 0.553, 0.6597, 0.7103], ["O", 0.4467, 0.9306, 0.3067], ["Hf", 0.5188, 0.1425, 0.5987], ["O", 0.7275, 0.96, 0.7549], ["O", 0.3283, 0.4246, 0.6272], ["Hf", 0.4619, 0.3434, 0.4257], ["Hf", 0.8865, 0.5397, 0.7988], ["Hf", 0.6512, 0.6715, 0.5153], ["O", 0.9391, 0.8363, 0.3671], ["O", 0.8025, 0.5919, 0.4182], ["O", 0.1693, 0.4593, 0.5363], ["O", 0.6664, 0.2632, 0.5408], ["Hf", 0.9305, 0.739, 0.6178], ["O", 0.5916, 0.0843, 0.7816], ["O", 0.3312, 0.7423, 0.5942], ["O", 0.6733, 0.2059, 0.6633], ["O", 0.0899, 0.7012, 0.623], ["O", 0.2025, 0.5252, 0.6625], ["O", 0.4475, 0.2178, 0.8088], ["O", 0.1263, 0.2752, 0.7573], ["O", 0.0092, 0.134, 0.4192], ["O", 0.0649, 0.5271, 0.8232], ["O", 0.8277, 0.3464, 0.452], ["O", 0.9848, 0.5813, 0.4845], ["O", 0.1322, 0.8135, 0.5171], ["O", 0.8899, 0.2516, 0.7787], ["Hf", 0.4212, 0.369, 0.5625], ["O", 0.2897, 0.5921, 0.7693], ["O", 0.3265, 0.3953, 0.4614], ["O", 0.2667, 0.168, 0.6931], ["O", 0.5681, 0.5673, 0.6011], ["O", 0.8726, 0.7122, 0.7883], ["O", 0.3026, 0.0093, 0.5912], ["O", 0.1303, 0.4442, 0.4201], ["O", 0.3207, 0.1872, 0.3734], ["O", 0.032, 0.1359, 0.6465], ["Hf", 0.4114, 0.6288, 0.6391], ["O", 0.6656, 0.8359, 0.5668], ["O", 0.0752, 0.7474, 0.847], ["Hf", 0.2459, 0.7127, 0.8271], ["Hf", 0.5002, 0.8532, 0.5323], ["Hf", 0.928, 0.1224, 0.7254], ["O", 0.0925, 0.8901, 0.6766], ["Hf", 0.7961, 0.4643, 0.5237], ["Hf", 0.6164, 0.5001, 0.6796], ["Hf", 0.7423, 0.2058, 0.8338], ["O", 0.387, 0.6697, 0.8686], ["O", 0.5607, 0.6201, 0.4315], ["Hf", 0.8132, 0.9928, 0.4252], ["Hf", 0.2878, 0.9914, 0.4873], ["O", 0.0571, 0.1055, 0.2932], ["Hf", 0.7484, 0.7928, 0.7546], ["O", 0.2177, 0.81, 0.7507], ["O", 0.7356, 0.8734, 0.3541], ["O", 0.1426, 0.6532, 0.2762], ["O", 0.7333, 0.4503, 0.7314], ["O", 0.2913, 0.7151, 0.4853], ["Hf", 0.391, 0.0335, 0.7888], ["Hf", 0.2417, 0.7888, 0.3368], ["O", 0.5371, 0.8252, 0.4444], ["Hf", 0.0975, 0.4409, 0.7466], ["Hf", 0.9748, 0.7656, 0.4526], ["Hf", 0.1084, 0.0214, 0.3559], ["Hf", 0.3011, 0.2478, 0.7751], ["Hf", 0.6023, 0.0004, 0.6981], ["O", 0.7789, 0.3887, 0.8529], ["O", 0.7895, 0.7098, 0.6786], ["Hf", 0.1629, 0.0684, 0.6247], ["O", 0.5609, 0.2341, 0.2794], ["O", 0.4386, 0.8078, 0.6951], ["O", 0.9633, 0.9223, 0.5851], ["O", 0.3638, 0.9021, 0.8527], ["O", 0.634, 0.7019, 0.8245], ["Hf", 0.838, 0.3915, 0.6619], ["Hf", 0.7153, 0.679, 0.3637], ["O", 0.5925, 0.4551, 0.5035], ["O", 0.2226, 0.9582, 0.3093], ["O", 0.3477, 0.693, 0.3658], ["O", 0.4853, 0.0242, 0.507], ["O", 0.7742, 0.5099, 0.6178], ["O", 0.9759, 0.5221, 0.722], ["H", 0.8631, 0.6419, 0.2787], ["H", 0.4734, 0.6069, 0.2972], ["H", 0.0165, 0.1597, 0.2853], ["H", 0.0631, 0.5842, 0.2566], ["H", 0.4526, 0.7336, 0.8965], ["H", 0.0635, 0.7787, 0.8858], ["H", 0.7361, 0.9987, 0.8848], ["H", 0.2837, 0.3947, 0.8793]]}, "definitions": "The barrier for holes is the channel's valence edge less the insulator's, and that for electrons is the insulator's conduction edge less the channel's. By our own rule, the glass's valence edge passes over one filled level for every 20 anions, which in oxides usually puts it 0.2 to 0.7 eV under the highest, and with nitrogen can put it further. Its conduction edge passes over up to as many empty levels that are spread over fewer than ten atoms.", "run_times": ["r²SCAN and HSE06 on the channel in our DFT code, 2 runs (3 to 12 atoms): 24 to 45 s each on 16 vCPUs (AMD EPYC, Intel Xeon).", "melt, quench and vibrations of the glass with PET-MAD, 6 runs (99 atoms): 858 to 1,550 s each on 4 vCPUs (AMD EPYC, Intel Xeon).", "r²SCAN relaxation of the glass in our DFT code, 6 runs (99 atoms): 121 to 575 s each on 16 vCPUs (AMD EPYC, Intel Xeon).", "levels of the glass in our DFT code, once with HSE06 and twice with dielectric-dependent PBE0, 6 runs (99 atoms): 457 to 883 s each on 16 vCPUs (AMD EPYC, Intel Xeon).", "melt and quench of the film with PET-MAD, 16 runs (129 atoms): 1,407 to 2,046 s each on 4 vCPUs (AMD EPYC, Intel Xeon).", "relaxation of the sheet on the film with PET-MAD and D3, 16 runs (165 atoms): 352 to 694 s each on 4 vCPUs (AMD EPYC, Intel Xeon).", "r²SCAN+rVV10 relaxation of the stack in our DFT code, 16 runs (165 atoms): 98 to 439 s each on 16 vCPUs (AMD EPYC, Intel Xeon)."]}